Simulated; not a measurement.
{"formula": "BiCrHfO6", "space_group": "P4_2nm", "property": "relaxed structure and formation energy", "method": {"name": "r²SCAN+U (U = 1 eV on Cr)", "program": "dft", "known_error": "On oxides and halides with a U in our tests, it missed measured formation enthalpies by 0.03 eV per atom and volumes by 1% on average. Its competing phases and elements may have used any of our builds. Put on one zero, their energies agreed within 0.13 meV per atom in nine of ten, but about one magnetic run in fifty ended in another state."}, "notes": ["A learned potential took the relaxation's first steps, and DFT finished it. No distortion of lower symmetry was looked for, except any that an order of spins or orbitals brings, so the crystal may be unstable against one.", "The values with spin–orbit coupling rest on a further run, with no atom moved and the spins started along c. All the others leave it out. In our tests on four compounds of Pb, formation energies lay 0.12 eV per atom below measured enthalpies on average without the coupling, and 0.03 below with it.", "The hull is built from a list of measured and predicted phases of these elements, in the same method. Most of those were relaxed by a learned potential and then loosely by DFT, which in a few left the potential's cell as it was.", "The energies of the metals with a U, and of O₂, F₂ and Cl₂, each have a shift that is fitted to measured formation enthalpies.", "A label such as O1 counts that element's sites, in the structure's order.", "Our list of phases has no other structure of this formula, so none was compared.", "Its gap is called direct or indirect in the zone of the magnetic cell, which is twice as large as the crystal's primitive cell and folds its bands.", "In our tests on oxides, the gap in r²SCAN with a U missed measured ones by 0.5 eV on average, and was about as often too wide as too narrow.", "r²SCAN+U can choose the wrong magnetic order, or give one to a crystal that really has none."], "structure": {"cell": {"a": 4.774, "c": 9.553}, "sites": [["Bi", "2a", 0, 0, 0], ["Cr", "2a", 0, 0, 0.3336], ["Hf", "2a", 0, 0, 0.6656], ["O", "4c", 0.1884, 0.1884, 0.4962], ["O", "4c", 0.1912, 0.1912, 0.1749], ["O", "4c", 0.203, 0.203, 0.8315]], "relaxed_in": "r²SCAN+U (U = 1 eV on Cr)", "before_relaxation": {"source": "a calculated one from the Alexandria database", "space_group": "P4_2nm", "cell": {"a": 4.839, "c": 9.675}, "sites": [["Bi", "2a", 0, 0, 0], ["Cr", "2a", 0, 0, 0.3334], ["Hf", "2a", 0, 0, 0.6654], ["O", "4c", 0.1865, 0.1865, 0.4978], ["O", "4c", 0.1933, 0.1933, 0.175], ["O", "4c", 0.2017, 0.2017, 0.8294]]}}, "values": {"formation_energy_eV_per_atom": -2.318, "energy_above_hull_meV_per_atom": 115, "band_gap_eV": 1.22, "gap_is_direct": false, "least_direct_gap_eV": 1.23, "density_g_per_cm3": 8.17, "volume_Å3_per_atom": 12.09, "magnetic_order": "antiferromagnetic", "kind_of_order_is_decided_in_this_method": true, "net_moment_μB_per_formula_unit": 0.0, "formation_energy_with_spin_orbit_eV_per_atom": -2.263, "band_gap_with_spin_orbit_eV": 1.25, "dimensions_of_bonding": 3, "is_polar": true, "nearest_neighbours_Å": {"Cr–O": 1.99, "Hf–O": 2.06, "Bi–O": 2.1}, "neighbours": {"Bi": "6 O (2 at 2.10 and 4 at 2.11 Å) [BiO₆ octahedron, angles 75 to 102°]", "Cr": "6 O (2 at 1.99 and 4 at 2.01 Å) [CrO₆ octahedron, angles 79 to 100°]", "Hf": "6 O (2 at 2.06 and 4 at 2.09 Å) [HfO₆ octahedron, angles 76 to 101°]", "O1": "1 Cr at 2.01 Å, 1 Hf at 2.06 Å and 1 Bi at 2.10 Å", "O2": "1 Cr at 1.99 Å, 1 Hf at 2.09 Å and 1 Bi at 2.11 Å", "O3": "1 Cr at 2.01 Å, 1 Hf at 2.09 Å and 1 Bi at 2.11 Å"}, "shortest_distances_of_other_pairs_Å": {"Cr–Hf": 3.17, "Bi–Cr": 3.19, "Bi–Hf": 3.19}, "lowest_mixture_of_other_formulas": [{"formula": "Bi6Cr2O15", "space_group": "Ccc2", "share_of_atoms": 0.383, "formation_energy_eV_per_atom": -1.566, "structure_is_from": "the Materials Project"}, {"formula": "HfO2", "space_group": "P2_1/c", "share_of_atoms": 0.333, "formation_energy_eV_per_atom": -3.9, "structure_is_from": "the Materials Project"}, {"formula": "CrO2", "space_group": "P4_2/mnm", "share_of_atoms": 0.167, "formation_energy_eV_per_atom": -2.077, "structure_is_from": "the Materials Project"}, {"formula": "Bi2Cr4O15", "space_group": "P-1", "share_of_atoms": 0.117, "formation_energy_eV_per_atom": -1.592}], "energy_above_that_mixture_meV_per_atom": 115}, "notes_on_the_results": {"notes": ["Through its 6 O, Bi shares edges with 1 Cr and 1 Hf, and corners with 4 Cr and 4 Hf. Through its 6 O, Cr shares edges with 1 Bi and 1 Hf, and corners with 4 Bi and 4 Hf. Through its 6 O, Hf shares edges with 1 Bi and 1 Cr, and corners with 4 Bi and 4 Cr.", "The formation energy is relative to rhombohedral Bi, Cr's fitted energy, hcp Hf and O₂'s fitted energy.", "Occupations of the d shells' natural orbitals, out of 1 for each spin, with U = 1 eV on Cr: Cr, majority 0.98, 0.97, 0.95, 0.30, 0.29 and minority 0.24, 0.23, 0.09 × 2, 0.06."]}, "run_times": {"relaxation_and_ground_state": ["The learned potential PET-OMat, first guess at the structure, which DFT may not use (18 atoms): 13 s on 4 vCPUs (Intel Xeon).", "r²SCAN+U single point, 7 runs (18 atoms): from 19 s (75 k-points, spin-polarised) to 60 s (192 k-points, spin-polarised) on 4 vCPUs (AMD EPYC), summing to 4.3 min.", "r²SCAN+U single point, 9 runs (spin-polarised): from 17 s (36 atoms, 100 k-points) to 33 s (36 atoms, 54 k-points, light settings) on 16 vCPUs (AMD EPYC), summing to 3.5 min.", "r²SCAN+U relaxation (18 atoms, 100 k-points, spin-polarised, 6 steps): 23 s on 16 vCPUs (AMD EPYC).", "r²SCAN+U single point with band energies, 3 runs (36 atoms, spin-polarised): from 17 s (16 k-points, bands at 9 k-points) to 60 s (100 k-points, bands at 21 k-points) on 16 vCPUs (AMD EPYC), summing to 2.2 min.", "r²SCAN+U+SOC single point with band energies (36 atoms, 16 k-points, bands at 9 k-points): 38 s on 16 vCPUs (AMD EPYC).", "Together these used 2.1 vCPU-hours."]}}